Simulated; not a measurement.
{"formula": "Na4ThMo4O16", "space_group": "I4_1/a", "property": "spin–orbit splittings at the band edges", "method": {"name": "r²SCAN with spin–orbit coupling", "program": "dft", "known_error": "In our tests on 11 semiconductors with no atom heavier than tellurium, r²SCAN's split-off energies were typically 5% under the measured ones (in Carrier and Wei, arXiv:cond-mat/0403409), while its gaps are usually too narrow, and its spin splittings have had only one test against measurement (Sakano et al., arXiv:1205.3005)."}, "notes": ["The bands, and so the gap, were made self-consistent with spin–orbit coupling, with no atom moved.", "The crystal has an inversion, which with time reversal keeps every level twofold, so no band's spins are split.", "The remaining notes are on the crystal's structure and ground state.", "In a wide-gap oxide of Ti, V, Nb, Ta, Mo or W, the gap in r²SCAN is typically 0 to 15% below the measured edge of absorption, by our tests."], "values": {"r²SCAN_gap_without_the_coupling_eV": 4.35, "r²SCAN_gap_with_the_coupling_eV": 4.33, "valence_top_at": "Γ", "conduction_bottom_at": "Γ", "valence_spin_splitting_meV": 0, "valence_spin_splitting_coefficient_α_eV_Å": 0, "conduction_spin_splitting_meV": 0, "conduction_spin_splitting_coefficient_α_eV_Å": 0}, "structure": {"origin_choice": 2, "cell": {"a": 11.435, "c": 11.807}, "sites": [["Na", "16f", 0.1198, 0.0316, 0.3438], ["Th", "4a", 0, 0.25, 0.125], ["Mo", "16f", 0.0917, 0.0689, 0.8669], ["O", "16f", 0.0399, 0.4088, 0.7975], ["O", "16f", 0.0605, 0.3637, 0.2873], ["O", "16f", 0.0887, 0.4288, 0.06], ["O", "16f", 0.1781, 0.4561, 0.4805]], "relaxed_in": "r²SCAN", "starting_structure": "a calculated one from the Materials Project"}, "ground_state": {"method": "r²SCAN", "program": "dft", "energy_above_hull_meV_per_atom": 0, "magnetic_order": "none"}, "notes_on_the_results": {"notes": ["Without the coupling, neither edge is a threefold level that lies clear of the other bands, so no split-off energy is given."]}, "run_times": {"this_property": ["r²SCAN+SOC single point with band energies (50 atoms, 16 k-points, with a search for the band edges over many further k-points): 43 s on 16 vCPUs (AMD EPYC)."]}}